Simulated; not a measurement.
{"formula": "MnO", "space_group": "Fm-3m", "property": "the electronic and static permittivities, Born charges and optical vibrations at Γ", "method": {"name": "the dielectric response, starting from the crystal as relaxed in HSE06", "program": "our DFT code", "run_in": "HSE06", "as_run": ["Our DFT code calculated the response to a field and the vibrations at Γ by perturbation theory in HSE06, for the relaxed crystal, in its magnetic order and averaged over that order's domains."], "by_quantity": ["birefringence: HSE06, of the electrons alone, at long wavelengths; in size", "refractive index: HSE06, of the electrons alone, at long wavelengths"], "in_general": "Perturbation theory gives the electronic permittivity and, except in most magnets, the Born charges. Where it can't take the ground state's functional, another stands in. Harmonic vibrations give the ions' part. Against measurements, r²SCAN's electronic permittivity was typically 5% off (HSE06's 2%), at worst 31% high or 66% low, and the top frequency 3%. Across 120 crystals, r²SCAN's static permittivity was typically 4% off below 20, and 21% above. Our DFT code gives the electrons' response and force constants. A repeat uses VASP. Our own scripts take slopes where runs give only forces or Berry phases, impose symmetry and sum rules, find the modes, and apply Gonze and Lee's formulas."}, "values": {"electronic_permittivity": 4.61, "static_permittivity": 22.1, "refractive_index": 2.148, "birefringence": 0, "lowest_optical_vibration_at_Γ_in_cm⁻¹": 247, "highest_vibration_at_Γ_without_the_longitudinal_shift_in_cm⁻¹": 247, "highest_vibration_at_Γ_with_the_longitudinal_shift_in_cm⁻¹": 542}, "structure": {"cell": {"a": 4.428}, "sites": [["Mn", "4a", 0, 0, 0], ["O", "4b", 0.5, 0.5, 0.5]], "relaxed_in": "HSE06", "starting_structure": "a measured one from the Crystallography Open Database"}, "notes_on_the_results": {"notes": ["Our DFT code calculated the response to a field and the vibrations at Γ by perturbation theory in HSE06, for the relaxed crystal, in its magnetic order and averaged over that order's domains.", "Electronic permittivity ε∞, with the ions held: 4.61. Well below the gap and above the vibrations, the mean gives a refractive index of 2.148.", "Born charges in e, as means over directions: Mn +2.42, O −2.42.", "Static permittivity, with the ions free and the cell held: 22.1. The ions' part comes from the vibration at 247 cm⁻¹, whose kinetic energy is 77% O and 23% Mn.", "Optical vibrations at Γ, without the longitudinal shift, in cm⁻¹: 247* (×3). Those marked * are infrared-active. With the field that a long polar wave brings, the highest frequency in any direction is 542 cm⁻¹."]}, "run_times": {"this_calculation": ["Our DFT code, HSE06 DFPT Γ-point phonons with their ground state (4 atoms, 432 k-points, spin-polarised): 4.3 min on 16 vCPUs (AMD EPYC).", "Our DFT code, HSE06 single point (4 atoms, 108 k-points, spin-polarised): 14 s on 16 vCPUs (AMD EPYC).", "Our DFT code, HSE06 DFPT permittivity and Born charges with their ground state (4 atoms, 108 k-points, 144-point k-mesh for the field's response in a reduced basis, 48-point k-mesh for the exact exchange in that response, spin-polarised): 1.9 min on 16 vCPUs (AMD EPYC).", "Together these used 1.7 vCPU-hours."]}}